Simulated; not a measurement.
{"formula": "Ba6SeS5", "space_group": "C2/m", "property": "spin–orbit splittings at the band edges", "method": {"name": "r²SCAN with spin–orbit coupling", "program": "dft", "known_error": "In our tests on 11 semiconductors with no atom heavier than tellurium, r²SCAN's split-off energies were typically 5% under the measured ones (in Carrier and Wei, arXiv:cond-mat/0403409), while its gaps are usually too narrow, and its spin splittings have had only one test against measurement (Sakano et al., arXiv:1205.3005)."}, "notes": ["The bands, and so the gap, were made self-consistent with spin–orbit coupling, with no atom moved.", "The crystal has an inversion, which with time reversal keeps every level twofold, so no band's spins are split.", "Coordinates of k are in the reciprocal axes of the conventional cell.", "The remaining notes are on the crystal's structure and ground state.", "The gap in r²SCAN+rVV10 is typically 20 to 30% too narrow, by our tests."], "values": {"r²SCAN_gap_without_the_coupling_eV": 2.5, "r²SCAN_gap_with_the_coupling_eV": 2.44, "valence_top_at": "Γ", "conduction_bottom_at": "zone-boundary point k = (0.5, 0.5, −0.5)", "valence_split_off_energy_eV": 0.2, "valence_spin_splitting_meV": 0, "valence_spin_splitting_coefficient_α_eV_Å": 0, "conduction_spin_splitting_meV": 0, "conduction_spin_splitting_coefficient_α_eV_Å": 0}, "structure": {"cell": {"a": 7.873, "b": 13.637, "c": 7.872, "beta": 109.48}, "sites": [["Ba", "4i", 0.2542, 0, 0.7465], ["Ba", "8j", 0.2465, 0.3306, 0.7478], ["Se", "2a", 0, 0, 0], ["S", "2d", 0, 0.5, 0.5], ["S", "4g", 0, 0.3332, 0], ["S", "4h", 0, 0.1658, 0.5]], "relaxed_in": "r²SCAN+rVV10", "starting_structure": "a calculated one from the Alexandria database"}, "ground_state": {"method": "r²SCAN+rVV10", "program": "dft", "energy_above_hull_meV_per_atom": 3, "magnetic_order": "none"}, "notes_on_the_results": {"notes": ["Without the coupling, the valence edge at Γ has three levels within 5.8 meV. With it, the second pair of levels there lies 5.1 meV lower than the first, and the third 204 meV lower. That fits one threefold level which the crystal field has split, with a split-off energy of 201 meV, though the levels' orbitals weren't examined.", "Without the coupling, the conduction edge isn't a threefold level that lies clear of the other bands, so it gets no split-off energy."]}, "run_times": {"this_property": ["r²SCAN single point, 2 runs (12 atoms): 10 s (3×3×3 k-mesh) and 19 s (96 k-points) on 4 vCPUs (AMD EPYC).", "r²SCAN single point with band energies, 2 runs (12 atoms, 3×3×3 k-mesh): 9 s (bands at 45 k-points) and 11 s (bands at 80 k-points) on 16 vCPUs (AMD EPYC).", "r²SCAN single point with band energies (12 atoms, 3×3×3 k-mesh, bands at 11 k-points): 12 s on 4 vCPUs (AMD EPYC).", "r²SCAN+SOC single point with band energies (12 atoms, 3×3×3 k-mesh, with a search for the band edges over many further k-points): 19 s on 16 vCPUs (AMD EPYC).", "Together these used 13 vCPU-minutes."]}}